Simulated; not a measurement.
{"formula": "Nb2RuGa3", "space_group": "P6_3/mmc", "property": "plasma frequency and Fermi velocity", "method": {"name": "r²SCAN", "program": "The DFT code and BoltzTraP2 26.3.1", "known_error": "In our tests on 28 metals, its plasma frequencies missed the measured ones by 13% in the median and were mostly too high, most of all in the magnets Fe and FeSn, at 1.7 and 2.6 times the measured."}, "notes": ["BoltzTraP2 interpolated the bands from 259 irreducible k-points. The sums over the Fermi surface are at 300 K, without spin–orbit coupling. The plasma frequency is Drude's, unscreened. All electrons are taken to have one mean free path λ, which isn't calculated. Correlations that make electrons heavier are left out."], "structure": {"cell": {"a": 5.125, "c": 8.044}, "sites": [["Nb", "4f", "1/3", "2/3", 0.0701], ["Ru", "2a", 0, 0, 0], ["Ga", "6h", 0.8295, 0.659, 0.25]], "relaxed_in": "r²SCAN", "starting_structure": "a calculated one from the Alexandria database"}, "values": {"plasma_frequency_eV": 3.25, "rms_fermi_velocity_1e5_m_per_s": 2.97, "resistivity_times_mean_free_path_1e-16_ohm_m2": 15.7, "lowest_plasma_frequency_eV": 3.14, "highest_plasma_frequency_eV": 3.46, "resistivity_times_mean_free_path_along_best_axis_1e-16_ohm_m2": 14.6, "resistivity_times_mean_free_path_along_worst_axis_1e-16_ohm_m2": 16.2}, "ground_state": {"method": "r²SCAN", "program": "dft", "energy_above_hull_meV_per_atom": 43, "magnetic_order": "none"}, "notes_on_the_results": {"notes": ["The plasma frequency is 3.14 eV in the ab plane and 3.46 along c, with a root mean square of 3.25. On their own k-mesh, these sums have 0.70 states per eV and atom at the Fermi level.", "The resistivity times λ is 16.2 × 10⁻¹⁶ Ω m² in the ab plane and 14.6 along c, with a harmonic mean of 15.7."]}, "run_times": {"this_property": ["r²SCAN single point with band energies (12 atoms, 320 k-points, bands at 48 k-points): 26 s on 4 vCPUs (Intel Xeon).", "r²SCAN single point with band energies, 4 runs (12 atoms, 320 k-points): from 6 s (bands at 105 k-points) to 27 s (bands at 320 k-points) on 16 vCPUs, summing to 70 s.", "BoltzTraP2, band interpolation and Boltzmann transport, 3 runs (12 atoms, 6 bands): from 3 s (48 irreducible k-points) to 3 s (259 irreducible k-points) on 4 vCPUs (Intel Xeon), summing to 9 s.", "Together these used 21 vCPU-minutes."]}}